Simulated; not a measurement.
{"formula": "C22H18CuN10O14S4", "space_group": "P-1", "property": "refractive index and optical absorption", "method": {"name": "r²SCAN+rVV10 by independent particles, moved to HSE06's gap, without excitons, local fields, phonons or spin–orbit coupling", "program": "dft", "known_error": "We have no test on magnets, and in our tests on 54 other crystals with direct gaps over 1.2 eV, it missed the refractive index measured below the gap by 3% on average."}, "notes": ["In a magnet one shift for all transitions is crude, and those within an ion's own shell, which colour many such crystals, are missing. Local fields would lower the index and the absorption most for light polarised perpendicular to its chains.", "The onsets share the error of HSE06's gap. In our tests on nine magnetic oxides of copper, HSE06's gap was always wider than the measured one, by 1.4 eV on average.", "Coordinates of k are in the reciprocal axes of the conventional cell.", "The remaining notes are on the crystal's structure and ground state.", "Without a U, the gap in r²SCAN+rVV10 of a compound with moments on an open d shell can be several times too narrow.", "r²SCAN+rVV10 can choose the wrong magnetic order, or give one to a crystal that really has none."], "caution": "The crystal's structure or ground state is in some doubt; see the notes after the results.", "values": {"refractive_index_at_long_wavelengths": 1.89, "electronic_permittivity": 3.56, "refractive_index_at_589_nm": 1.97, "refractive_index_at_589_nm_by_polarisation": {"at 46° from a": 1.67, "at 42° from b": 2.09, "at 41° from c": 2.13}, "birefringence_at_long_wavelengths": 0.38, "birefringence_at_589_nm": 0.454, "abbe_number": null, "onset_of_direct_absorption_at_1_per_μm_eV": 2.9, "onset_above_band_gap_eV": 0.32, "onset_of_direct_absorption_at_10_per_μm_eV": 3.56, "direct_absorption_at_589_nm_per_μm": 0, "efficiency_of_an_ideal_solar_cell_0.5_μm_thick_by_direct_absorption_percent": 6.0}, "structure": {"cell": {"a": 8.105, "b": 9.682, "c": 10.518, "alpha": 110.34, "beta": 100.06, "gamma": 99.56}, "sites": [["Cu", "1a", 0, 0, 0], ["C", "2i", 0.0411, 0.4545, 0.7845], ["C", "2i", 0.0738, 0.2835, 0.9566], ["C", "2i", 0.0779, 0.7496, 0.1544], ["C", "2i", 0.0908, 0.669, 0.2397], ["C", "2i", 0.1093, 0.1784, 0.4189], ["C", "2i", 0.1567, 0.9614, 0.7574], ["C", "2i", 0.1883, 0.4994, 0.8935], ["C", "2i", 0.2042, 0.4142, 0.9734], ["C", "2i", 0.3348, 0.0383, 0.8443], ["C", "2i", 0.4602, 0.2959, 0.501], ["C", "2i", 0.4832, 0.4205, 0.4443], ["O", "2i", 0.0966, 0.2131, 0.0366], ["O", "2i", 0.1076, 0.5013, 0.398], ["O", "2i", 0.1462, 0.6473, 0.7197], ["O", "2i", 0.2466, 0.9091, 0.0821], ["O", "2i", 0.3397, 0.9118, 0.2894], ["O", "2i", 0.4291, 0.602, 0.1404], ["O", "2i", 0.4244, 0.3687, 0.1131], ["N", "2i", 0.0219, 0.9339, 0.8057], ["N", "2i", 0.0255, 0.5396, 0.6957], ["N", "2i", 0.1291, 0.1462, 0.2922], ["N", "2i", 0.231, 0.8651, 0.1776], ["N", "2i", 0.363, 0.4637, 0.0835], ["H", "2i", 0.2063, 0.7009, 0.3225], ["H", "2i", 0.2901, 0.5971, 0.9119], ["H", "2i", 0.3346, 0.0873, 0.9544], ["H", "2i", 0.3929, 0.1277, 0.8134], ["H", "2i", 0.4155, 0.957, 0.8303], ["H", "2i", 0.3704, 0.3981, 0.3596], ["H", "2i", 0.4065, 0.5894, 0.6027], ["H", "2i", 0.4531, 0.1848, 0.4225], ["H", "2i", 0.4346, 0.679, 0.4077], ["S", "2i", 0.1018, 0.8905, 0.5772], ["S", "2i", 0.2712, 0.2731, 0.5715]], "relaxed_in": "r²SCAN+rVV10", "starting_structure": "a measured one from the Crystallography Open Database"}, "ground_state": {"method": "r²SCAN+rVV10", "program": "dft", "energy_above_hull_meV_per_atom": 519, "magnetic_order": "ferromagnetic", "kind_of_order_is_decided_in_this_method": false}, "notes_on_the_results": {"notes": ["Every transition is moved up by 1.06 eV, which makes the least direct gap 2.58 eV, as in HSE06. That is also its band gap.", "The transition across r²SCAN+rVV10's least direct gap, at a point near k = (0.03, 0.44, −0.22), is forbidden or nearly so: its Kane energy 2|p|²/m is under 0.01 eV. The first transition at that point whose mean Kane energy is 1 eV or more lies 1.56 eV higher.", "Direct absorption that is under 1 per μm, but can still matter in a thick piece, begins at the least direct gap of 2.58 eV.", "Some polarisation reaches 1 per μm at 2.60 eV, and each has done so by 3.00 eV. But they don't all reach it at once until 3.41 eV.", "Up to 10 eV, the mean ε₂, smoothed by 0.1 eV, has 5 peaks, of which the lowest in energy and the most prominent are 2.4 at 3.7 eV, 2.9 at 4.1 eV, 3.4 at 4.8 eV and 3.7 at 5.8 eV.", "The mean index rises by 0.0934 from 656 to 486 nm, for an Abbe number of 10.4, which doesn't count, since the crystal absorbs at or near those wavelengths.", "Sunlight (AM1.5G) offers 5.3 mA/cm² above the band gap of 2.58 eV, of which a film 500 nm thick on a mirror, with no reflection at its front, absorbs 2.9. With only the radiative loss of a perfect absorber with that gap, a film's efficiency would be 6.0%.", "The remaining notes are on the crystal's structure and ground state.", "Its volume ends 7% smaller than in the measured structure from which it began. The calculation leaves out thermal and zero-point expansion.", "The magnetic order is undecided, since the lowest states are too close to rank with confidence. The spins lie 8.1 Å or more apart and hardly couple, so they would be paramagnetic at all but the lowest temperatures."]}, "run_times": {"this_property": ["HSE06 single point with band energies (69 atoms, 12 k-points, bands at 7 k-points, spin-polarised): 86 s on 32 vCPUs (AMD EPYC).", "r²SCAN+rVV10 single point with independent-particle optics (69 atoms, 72 k-points, 316 bands, k·p interpolation between the k-points, spin-polarised): 4.3 min on 16 vCPUs (AMD EPYC).", "r²SCAN+rVV10 single point with independent-particle optics (69 atoms, 72 k-points, 1 k-point for the optics, 91 empty bands, spin-polarised): 3.2 min on 16 vCPUs (AMD EPYC).", "Together these used 2.8 vCPU-hours."]}}